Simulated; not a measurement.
{"formula": "Sr3Ge2B6O16", "space_group": "P-1", "property": "relaxed structure and formation energy", "method": {"name": "r²SCAN", "program": "dft", "known_error": "On oxides and halides in our tests, it missed measured formation enthalpies by 0.07 eV per atom and volumes by 1% on average. Its competing phases and elements may have used one too. Put on one zero, their energies agreed within 0.13 meV per atom in nine of ten, but about one magnetic run in fifty ended in another state."}, "notes": ["A learned potential took the relaxation's first steps, and DFT finished it. No distortion of lower symmetry was looked for, except any that an order of spins or orbitals brings, so the crystal may be unstable against one.", "The hull is built from a list of measured and predicted phases of these elements, in the same method. Most of those were relaxed by a learned potential and then loosely by DFT, which in a few left the potential's cell as it was.", "A label such as Sr1 counts that element's sites, in the structure's order.", "Our list of phases has no other structure of this formula, so none was compared.", "The gap in r²SCAN is typically 20 to 30% too narrow, by our tests."], "values": {"formation_energy_eV_per_atom": -2.692, "energy_above_hull_meV_per_atom": 0, "cohesive_energy_eV_per_atom": 6.24, "band_gap_eV": 5.37, "gap_is_direct": false, "least_direct_gap_eV": 5.49, "density_g_per_cm3": 4.1, "volume_Å3_per_atom": 10.94, "magnetic_order": "none", "dimensions_of_bonding": 3, "is_polar": false, "nearest_neighbours_Å": {"B–O": 1.34, "Ge–O": 1.74, "Sr–O": 2.52}, "neighbours": {"Sr1": "8 O at 2.52 to 2.80 Å [4 more O at 3.32 to 3.39 Å]", "Sr2": "9 O at 2.52 to 3.09 Å [2 more O at 3.43 to 3.48 Å]", "Ge": "4 O (2 at 1.74, 1 at 1.75 and 1 at 1.76 Å) [GeO₄ tetrahedron, angles 105 to 115°]", "B1 and B3": "4 O at 1.44 to 1.50 Å", "B2": "3 O (1 at 1.34, 1 at 1.39 and 1 at 1.40 Å)", "O1, O3 and O7": "1 B at 1.48 to 1.49 Å, 1 Ge at 1.74 to 1.75 Å (B–O–Ge 120 to 131°) and 1 Sr at 2.57 to 2.63 Å", "O2": "1 B at 1.34 Å and 3 Sr (2 at 2.52 and 1 at 2.56 Å)", "O4": "1 B at 1.50 Å, 1 Ge at 1.76 Å (B–O–Ge 119°) and 2 Sr at 2.79 and 2.80 Å", "O5": "2 B at 1.44 and 1.46 Å (129° apart) and 1 Sr at 2.62 Å", "O6": "2 B at 1.40 and 1.49 Å (117° apart) and 2 Sr at 2.71 and 3.09 Å", "O8": "2 B at 1.39 and 1.48 Å (125° apart) and 2 Sr at 2.72 and 2.78 Å"}, "shortest_distances_of_other_pairs_Å": {"Sr–B": 3.16, "Ge–Ge": 3.55, "Sr–Ge": 3.64, "Sr–Sr": 3.92}, "lowest_mixture_of_other_formulas": [{"formula": "SrB4O7", "space_group": "Pmn2_1", "share_of_atoms": 0.667, "formation_energy_eV_per_atom": -2.823, "structure_is_from": "the Materials Project"}, {"formula": "SrGeO3", "space_group": "P-1", "share_of_atoms": 0.247, "formation_energy_eV_per_atom": -2.521, "structure_is_from": "the Materials Project"}, {"formula": "SrGe4O9", "space_group": "P321", "share_of_atoms": 0.086, "formation_energy_eV_per_atom": -2.076, "structure_is_from": "the Materials Project"}], "energy_above_that_mixture_meV_per_atom": -8}, "measured": ["Measured at an unlisted temperature: a = 4.998 Å, b = 7.329 Å, c = 8.458 Å, α = 76.52°, β = 77.28° and γ = 89.57° (Hao et al., Inorganic Chemistry, 2013; COD 4336892). The relaxed volume is 0.6% larger. In the measured cell, the relaxed fractional coordinates put every atom within 0.03 Å of its measured place.", "Measured: volume 10.87 Å³/atom (293 K, diffraction)."], "structure": {"cell": {"a": 5.005, "b": 7.343, "c": 8.483, "alpha": 76.49, "beta": 77.2, "gamma": 89.74}, "sites": [["Sr", "1a", 0, 0, 0], ["Sr", "2i", 0.0967, 0.593, 0.7575], ["Ge", "2i", 0.2991, 0.1856, 0.553], ["B", "2i", 0.2707, 0.7422, 0.3042], ["B", "2i", 0.46, 0.3117, 0.9606], ["B", "2i", 0.4611, 0.0903, 0.2409], ["O", "2i", 0.0293, 0.3074, 0.6406], ["O", "2i", 0.1869, 0.3216, 0.9883], ["O", "2i", 0.266, 0.1827, 0.3535], ["O", "2i", 0.2935, 0.9639, 0.6885], ["O", "2i", 0.3312, 0.9347, 0.2043], ["O", "2i", 0.3748, 0.6112, 0.1974], ["O", "2i", 0.3871, 0.704, 0.454], ["O", "2i", 0.409, 0.7719, 0.9147]], "relaxed_in": "r²SCAN", "before_relaxation": {"source": "a measured one from the Crystallography Open Database", "space_group": "P-1", "cell": {"a": 4.998, "b": 7.329, "c": 8.458, "alpha": 76.52, "beta": 77.28, "gamma": 89.57}, "sites": [["Sr", "1a", 0, 0, 0], ["Sr", "2i", 0.0984, 0.5932, 0.7559], ["Ge", "2i", 0.2973, 0.1859, 0.5526], ["B", "2i", 0.2726, 0.7426, 0.305], ["B", "2i", 0.4565, 0.3119, 0.9616], ["B", "2i", 0.46, 0.0895, 0.242], ["O", "2i", 0.0282, 0.3071, 0.6386], ["O", "2i", 0.1866, 0.3211, 0.9875], ["O", "2i", 0.2645, 0.1818, 0.3539], ["O", "2i", 0.2929, 0.9652, 0.6871], ["O", "2i", 0.3323, 0.9339, 0.2045], ["O", "2i", 0.3734, 0.61, 0.1969], ["O", "2i", 0.3915, 0.7041, 0.4541], ["O", "2i", 0.4068, 0.7713, 0.9152]]}}, "notes_on_the_results": {"notes": ["Through its 8 O, Sr1 shares faces with 2 Sr, edges with 2 B, and corners with 2 Sr, 2 Ge and 8 B. Through its 9 O, Sr2 shares a face with 1 Sr, edges with 1 Sr and 3 B, and corners with 3 Sr, 4 Ge and 6 B. Through its 4 O, Ge shares corners with 5 Sr and 4 B. Through its 4 O, B1 shares an edge with 1 Sr, and corners with 3 Sr, 2 Ge and 2 B (B–O–B 117 to 129°). Through its 3 O, B2 shares an edge with 1 Sr, and corners with 5 Sr and 2 B (B–O–B 117 to 125°). Through its 4 O, B3 shares edges with 2 Sr, and corners with 2 Sr, 2 Ge and 2 B (B–O–B 125 to 129°).", "The formation energy is relative to fcc Sr (ferromagnetic in r²SCAN, unlike the real metal; the moments lower that metal by about 8 meV per Sr atom), diamond Ge, α-rhombohedral B and O₂ molecules.", "The relaxed crystal is itself among the listed phases, one from the Materials Project, and the Materials Project or the COD lists a sample in its space group.", "No moments survive from a start with parallel spins.", "The band gap is indirect, from a point near k = (−0.38, 0.11, 0.24) to Γ. The least direct gap lies at Γ. Here k is in the reciprocal axes of the conventional cell."]}, "run_times": {"relaxation_and_ground_state": ["The learned potential PET-MAD, first guess at the structure, which DFT may not use (27 atoms): 17 s on 4 vCPUs (AMD EPYC).", "r²SCAN single point, 2 runs (27 atoms): 13 s (36 k-points, spin-polarised) and 17 s (140 k-points) on 16 vCPUs (AMD EPYC).", "r²SCAN relaxation (27 atoms, 36 k-points, 5 steps): 13 s on 16 vCPUs (AMD EPYC).", "r²SCAN single point with band energies, 2 runs (27 atoms, 36 k-points): 7 s (bands at 30 k-points) and 27 s (bands at 101 k-points) on 16 vCPUs.", "Together these used 22 vCPU-minutes."]}}